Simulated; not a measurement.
{"formula": "RbAlH2", "space_group": "Pnma", "property": "refractive index and optical absorption", "method": {"name": "r²SCAN by independent particles, moved to HSE06's gap, without excitons, local fields, phonons or spin–orbit coupling", "program": "dft", "known_error": "In our tests on 54 crystals with direct gaps over 1.2 eV, it missed the refractive index measured below the gap by 3% on average, while Abbe numbers were about a quarter too high, and absorption near the edge was often only half the measured."}, "notes": ["The onsets share the error of HSE06's gap. In our tests on 150 semiconductors to which it gave 1 to 4 eV, HSE06 missed the measured gap by 0.3 eV on average, and was up to about 1 eV too narrow in ionic ones.", "The remaining notes are on the crystal's structure and ground state.", "The gap in r²SCAN is typically 20 to 30% too narrow, by our tests."], "values": {"refractive_index_at_long_wavelengths": 2.13, "electronic_permittivity": 4.64, "refractive_index_at_589_nm": 2.7, "refractive_index_at_589_nm_by_polarisation": {"along a": 2.02, "along b": 4.07, "along c": 2.02}, "birefringence_at_long_wavelengths": 0.671, "birefringence_at_589_nm": 2.057, "abbe_number": null, "onset_of_direct_absorption_at_1_per_μm_eV": 1.81, "onset_above_band_gap_eV": 0.0, "onset_of_direct_absorption_at_10_per_μm_eV": 2.11, "direct_absorption_at_589_nm_per_μm": 9.8, "efficiency_of_an_ideal_solar_cell_0.5_μm_thick_by_direct_absorption_percent": 26.7}, "structure": {"cell": {"a": 7.493, "b": 4.672, "c": 9.609}, "sites": [["Rb", "4c", 0.1155, 0.25, 0.1718], ["Al", "4c", 0.0681, 0.25, 0.5378], ["H", "4c", 0.1034, 0.25, 0.7101], ["H", "4c", 0.2834, 0.25, 0.4863]], "relaxed_in": "r²SCAN", "starting_structure": "a guess, made by putting other elements into another crystal's structure, and relaxing or resizing it with learned potentials"}, "ground_state": {"method": "r²SCAN", "program": "dft", "energy_above_hull_meV_per_atom": 3, "magnetic_order": "none"}, "notes_on_the_results": {"notes": ["Every transition is moved up by 0.30 eV, which makes the least direct gap 1.81 eV, as in HSE06. That is also its band gap.", "The transition across r²SCAN's least direct gap, at Γ, is allowed: its Kane energy 2|p|²/m is 4.94 eV, as a mean over polarisations (0.00 along a, 15 along b and 0.00 along c).", "Some polarisation reaches 1 per μm at 1.81 eV, and at 3.11 eV all of them do, a spread of 1.30 eV. By axis, it is first reached at 3.11 eV along a, 1.81 eV along b and 3.07 eV along c.", "Up to 9 eV, the mean ε₂, smoothed by 0.1 eV, has peaks of 5.8 at 2.3 eV, 5.4 at 4.9 eV, 4.4 at 6.4 eV and 2.1 at 8.5 eV.", "Light of 589 nm lies above the direct gap, so the index there is the real part of a complex one, which we haven't tested and which can change fast with the wavelength. The mean index doesn't rise from 656 nm to 486, where it is 2.69 and 2.18, so it has no Abbe number.", "The mean indices, the absorption, its onsets and the efficiency are from n and k averaged over the three principal polarisations, whose permittivities are the eigenvalues of the complex tensor. The electronic permittivity is the mean of those eigenvalues in the static limit, and so needn't be the mean index squared. At 589 nm the three polarisations have indices of 2.02, 2.02 and 4.07, and coefficients 4πk/λ of 0.01, 0.03 and 29 per μm. Where the polarisations differ much, a real film or powder can be far from their mean, depending on its grains' size and orientation.", "Sunlight (AM1.5G) offers 19.5 mA/cm² above the band gap of 1.81 eV, of which a film 500 nm thick on a mirror, with no reflection at its front, absorbs 19.2. With only the radiative loss of a perfect absorber with that gap, a film's efficiency would be 26.7%."]}, "run_times": {"this_property": ["HSE06 single point with band energies (16 atoms, 45 k-points, bands at 4 k-points): 14 s on 16 vCPUs (Intel Xeon).", "r²SCAN single point with independent-particle optics (16 atoms, 48 k-points, 12-point k-mesh for the optics, 92 bands, k·p interpolation between the k-points): 47 s on 4 vCPUs (Intel Xeon).", "r²SCAN single point with independent-particle optics (16 atoms, 48 k-points, 1 k-point for the optics, 27 empty bands): 13 s on 4 vCPUs (Intel Xeon).", "Together these used 7.7 vCPU-minutes."]}}